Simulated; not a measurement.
{"formula": "Cu3Au8Zn2", "space_group": "Cmmm", "property": "optical response and colour of a metal", "method": {"name": "r²SCAN", "program": "dft", "known_error": "In our tests on 21 metals, its reflectance near 633 nm missed the measured one by 4 percentage points in the median, but by 19 to 28 in copper, TiN and AuAl₂, and in an earlier test by 38 in VN."}, "notes": ["The spectrum is that of independent particles, without local fields or spin–orbit coupling. The free electrons' damping isn't calculated, but taken as 0.1 eV. The transitions between bands are smeared by 0.1 eV, and their lifetimes, which would smooth peaks and dips, are left out.", "A reflectance is a flat surface's at normal incidence, and the colour is that of its mirror reflection in daylight. They and ε are means over polarisations. The film is free-standing and has that mean ε, and the sunlight is AM1.5G. The sphere is far smaller than the wavelength, and a value for a range is a mean over photon energy.", "r²SCAN puts the filled d bands of Cu and Au too high, so any transitions from them begin too low, in a true metal by some tenths of an eV.", "The lowest plasmon is taken as the first energy at which ε₁ rises through zero with an ε₂ under 2, or under 5 if that zero is sharp."], "values": {"unscreened_plasma_energy_of_free_electrons_eV": 6.5, "least_unscreened_plasma_energy_over_polarisations_eV": 6.35, "polarisation_of_plasmon_and_onset": "none, as they are those of the mean ε", "lowest_plasmon_eV": null, "interband_onset_eV": null, "reflectance_percent": {"450 nm": 55, "550 nm": 70, "633 nm": 80, "650 nm": 81}, "permittivity_at_633_nm": {"ε1": -16, "ε2": 8.8}, "interband_ε2": {"0.5 eV": 88, "0.75 eV": 51, "1 eV": 34, "1.25 eV": 29, "1.5 eV": 17, "2 eV": 7.9, "3 eV": 8.0, "5 eV": 4.6}, "plasmonic_quality_−ε1/ε2_at_633_nm": 1.8, "colour_CIELAB": {"L*": 87, "a*": 3, "b*": 13, "C*": 13}, "sunlight_absorbed_by_an_opaque_piece_percent": 23, "daylight_through_a_10_nm_film_percent": 39, "width_of_hyperbolic_range_eV": 0.0, "absorption_of_a_small_sphere_in_water_um2_per_um3": {"400 to 700 nm": 25, "700 to 1350 nm": 2.4}, "mean_interband_ε2_from_800_to_2500_nm": 40}, "structure": {"cell": {"a": 7.796, "b": 14.351, "c": 3.992}, "sites": [["Cu", "2a", 0, 0, 0], ["Cu", "4h", 0.2506, 0, 0.5], ["Au", "4j", 0, 0.1278, 0.5], ["Au", "4j", 0, 0.3733, 0.5], ["Au", "8p", 0.2454, 0.3761, 0], ["Zn", "4i", 0, 0.2499, 0]], "relaxed_in": "r²SCAN", "starting_structure": "a calculated one from the Alexandria database"}, "ground_state": {"method": "r²SCAN", "program": "dft", "energy_above_hull_meV_per_atom": 63, "magnetic_order": "none"}, "notes_on_the_results": {"notes": ["The free electrons' plasma energy is 6.50 eV (6.4 along a, 6.4 along b and 6.7 along c). The mean ε₁ first rises through zero at 8.18 eV, but with an ε₂ of 2.5 that is too damped to count as a plasmon. With such a loss a zero counts only if its width is under a fifth of its energy, and this one's width is more than that energy. The mean ε has no plasmon up to 22 eV.", "The mean ε₂ of the transitions between bands is already over 1 at 0.3 eV, the lowest energy that is looked at, so no onset is given.", "At 633 nm, depending on the polarisation, it reflects 82% along a, 76% along b and 83% along c, a contrast of 7 points.", "The absorption of a small sphere of it in water has no strong, clear peak between 0.5 and 5 eV, but rises to 98 μm² per μm³ by 5 eV. The sphere's plasmon needs ε₁ near −3.5 and a small ε₂.", "From 5.81 eV to 6.99 eV, ε₁ is negative for one polarisation and positive for another, and that is the widest of several such stretches. But to count as hyperbolic it has to be larger in size than ε₂ in both, and no such range is 0.05 eV wide. Within that stretch it comes nearest at 6.32 eV, where ε is −0.66 + 3.3i along a, 0.40 + 3.8i along b and −0.76 + 3.3i along c."]}, "run_times": {"this_property": ["r²SCAN single point with independent-particle optics (13 atoms, 256 k-points, 185 bands, k·p interpolation between the k-points): 5.2 min on 4 vCPUs (Intel Xeon)."]}}